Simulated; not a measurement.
{"formula": "W3MoTe2Se6", "space_group": "P-6m2", "property": "refractive index and optical absorption", "method": {"name": "r²SCAN+rVV10 by independent particles, moved to HSE06's gap, without excitons, local fields, phonons or spin–orbit coupling", "program": "dft", "known_error": "In our tests on 54 crystals with direct gaps over 1.2 eV, it missed the refractive index measured below the gap by 3% on average, while Abbe numbers were about a quarter too high, and absorption near the edge was often only half the measured."}, "notes": ["Local fields would lower the index and the absorption most for light polarised perpendicular to its layers. In our tests on four layered semiconductors, that index less the one within the layers was 0.2 to 0.6 too high, so a large birefringence may be half the real one, and a small one many times too small or of the wrong sign. If p, d or f levels of W and Te form a band edge, spin–orbit coupling mixes them, which can brighten a weak or forbidden transition, though not one that parity forbids, and can shrink the spread between polarisations.", "The remaining notes are on the crystal's structure and ground state.", "The ground state's two gaps alone don't show whether spin–orbit coupling has inverted the bands.", "Without spin–orbit coupling, a narrow gap in r²SCAN+rVV10 of a compound of Sb, Te, Hg or Tl can be too wide as well as too narrow.", "With spin–orbit coupling a gap in r²SCAN+rVV10 is usually too narrow, unless the bands are inverted, so it needn't be nearer the real one than the gap without."], "caution": "Some of these results are doubtful; see the notes after them.", "structure": {"cell": {"a": 3.357, "c": 26.837}, "sites": [["W", "1a", 0, 0, 0], ["W", "2h", "1/3", "2/3", 0.2573], ["Mo", "1b", 0, 0, 0.5], ["Te", "2h", "1/3", "2/3", 0.0698], ["Se", "2g", 0, 0, 0.196], ["Se", "2g", 0, 0, 0.3186], ["Se", "2h", "1/3", "2/3", 0.4389]], "relaxed_in": "r²SCAN+rVV10", "starting_structure": "a calculated one from the Alexandria database"}, "values": {"refractive_index_at_long_wavelengths": 3.64, "electronic_permittivity": 13.2, "refractive_index_at_589_nm": 4.19, "refractive_index_at_589_nm_by_polarisation": {"across c": 4.5, "along c": 3.51}, "birefringence_at_long_wavelengths": 0.751, "birefringence_at_589_nm": 0.988, "abbe_number": null, "onset_of_direct_absorption_at_1_per_μm_eV": 1.49, "onset_above_band_gap_eV": 0.6, "onset_of_direct_absorption_at_10_per_μm_eV": 1.77, "direct_absorption_at_589_nm_per_μm": 16, "efficiency_of_an_ideal_solar_cell_0.5_μm_thick_by_direct_absorption_percent": 16.0}, "ground_state": {"method": "r²SCAN+rVV10", "program": "dft", "energy_above_hull_meV_per_atom": 45, "magnetic_order": "none"}, "notes_on_the_results": {"notes": ["Every transition is moved up by 0.28 eV, which makes the least direct gap 0.88 eV, as in HSE06. That is also its band gap.", "The transition across r²SCAN+rVV10's least direct gap, at K, is forbidden or nearly so: its Kane energy 2|p|²/m is under 0.01 eV. The first transition at that point whose mean Kane energy is 1 eV or more lies 0.87 eV higher.", "Direct absorption that is under 1 per μm, but can still matter in a thick piece, begins at the least direct gap of 0.88 eV.", "Some polarisation reaches 1 per μm at 1.47 eV, and at 1.92 eV all of them do, a spread of 0.44 eV. By axis, it is first reached at 1.47 eV across c and 1.92 eV along c. In between, the strongest absorption falls back to 1.7 per μm, at 1.59 eV.", "Up to 8 eV, the mean ε₂, smoothed by 0.1 eV, has peaks of 16 at 3.1 eV and 15 at 4.4 eV.", "Light of 589 nm lies above the direct gap, so the index there is the real part of a complex one, which we haven't tested and which can change fast with the wavelength. The mean index rises by 0.2095 from 656 to 486 nm, for an Abbe number of 15.2, which doesn't count, since the crystal absorbs at or near those wavelengths.", "Sunlight (AM1.5G) offers 52.1 mA/cm² above the band gap of 0.88 eV, of which a film 500 nm thick on a mirror, with no reflection at its front, absorbs 29.9. With only the radiative loss of a perfect absorber with that gap, a film's efficiency would be 16.0%.", "Spin–orbit coupling, which is left out, narrows the least direct gap by 0.30 eV, and may move the onsets by as much. A solar cell's efficiency could be far from this one.", "The onsets share the error of HSE06's gap. In our tests on 27 semiconductors to which it gave under 1 eV, HSE06 missed the measured gap by 0.2 eV on average.", "The remaining notes are on the crystal's structure and ground state.", "Another structure of this formula, one from the Materials Project in space group P-6m2 too but with its atoms arranged differently, lies 20 meV per atom below the crystal."]}, "run_times": {"this_property": ["HSE06 single point with band energies (12 atoms, 64 k-points, bands at 5 k-points): 44 s on 16 vCPUs (AMD EPYC).", "HSE06 single point (12 atoms, 64 k-points): 25 s on 16 vCPUs (AMD EPYC).", "r²SCAN+rVV10 single point with independent-particle optics (12 atoms, 242 k-points, 162 bands, k·p interpolation between the k-points): 1.8 min on 4 vCPUs (AMD EPYC).", "r²SCAN+rVV10 single point with independent-particle optics (12 atoms, 242 k-points, 1 k-point for the optics, 38 empty bands): 69 s on 4 vCPUs (AMD EPYC).", "Together these used 30 vCPU-minutes."]}}